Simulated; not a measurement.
{"formula": "Cs2(PF6)I", "space_group": "R-3m", "property": "electric field gradients and quadrupole couplings", "method": {"name": "r²SCAN", "program": "dft", "known_error": "In our tests on 74 crystals, 83 quadrupole couplings of various elements lay typically 10% from the measured ones, and within 25% four times in five, though small ones can be far off."}, "notes": ["The gradients are for atoms at rest. Vzz is the tensor's principal value of largest size. A coupling is the size of eQVzz/h, for the isotope's tabulated quadrupole moment Q (Stone, IAEA, INDC(NDS)-0833, 2021). A site's number counts its element's sites in the structure's order.", "Spin–orbit coupling is left out, which can move the gradients at and beside I. In our tests it moved some heavy elements' by next to nothing, and Bi's in Bi₂Se₃ by over half.", "The remaining notes are on the crystal's structure and ground state.", "The gap of a halide in r²SCAN is typically 25 to 35% too narrow, by our tests.", "With spin–orbit coupling a gap in r²SCAN is usually too narrow, so it needn't be nearer the real one than the gap without."], "values": {"sites": {"Cs1": {"Vzz_1e21_V_per_m2": 1.51, "asymmetry": 0.0, "isotope": "133Cs", "quadrupole_coupling_size_MHz": 0.125, "highest_NQR_line_MHz": 0.027}, "Cs2": {"Vzz_1e21_V_per_m2": 2.1, "asymmetry": 0.0, "isotope": "133Cs", "quadrupole_coupling_size_MHz": 0.174, "highest_NQR_line_MHz": 0.037}, "P1": {"Vzz_1e21_V_per_m2": -0.053, "asymmetry": 0.0}, "P2": {"Vzz_1e21_V_per_m2": -0.033, "asymmetry": 0.0}, "I": {"Vzz_1e21_V_per_m2": -2.72, "asymmetry": 0.0, "Vzz_axis": "along c", "isotope": "127I", "quadrupole_coupling_size_MHz": 45.2, "highest_NQR_line_MHz": 13.6}, "F1": {"Vzz_1e21_V_per_m2": 18.8, "asymmetry": 0.03}, "F2": {"Vzz_1e21_V_per_m2": 18.9, "asymmetry": 0.04}}}, "structure": {"cell": {"a": 5.535, "c": 57.483}, "sites": [["Cs", "6c", 0, 0, 0.1228], ["Cs", "6c", 0, 0, 0.2899], ["P", "3a", 0, 0, 0], ["P", "3b", 0, 0, 0.5], ["I", "6c", 0, 0, 0.4163], ["F", "18h", 0.1379, 0.8621, 0.0162], ["F", "18h", 0.138, 0.862, 0.4838]], "relaxed_in": "r²SCAN", "starting_structure": "a calculated one from the Alexandria database"}, "ground_state": {"method": "r²SCAN", "program": "dft", "energy_above_hull_meV_per_atom": 4, "magnetic_order": "none"}, "notes_on_the_results": {"notes": ["By Löwdin's projections, I's p orbital along the axis of Vzz holds 1.82 electrons, and the two across it 1.82 each on average. These counts move charge from anions to cations, so they compare only between sites with like neighbours, and to about 0.03 electron. In our tests an imbalance of under 0.2 electron followed the gradient poorly."]}, "run_times": {"this_property": ["r²SCAN single point with electric field gradients (20 atoms, 100 k-points): 24 s on 4 vCPUs (Intel Xeon).", "r²SCAN single point (20 atoms, 100 k-points): 62 s on 4 vCPUs (Intel Xeon).", "Together these used 5.7 vCPU-minutes."]}}